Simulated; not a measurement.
{"formula": "Sc3BBi", "space_group": "Cmmm", "property": "Bader charges", "method": {"name": "r²SCAN, with Bader's analysis of the density", "program": "our DFT code", "known_error": "In our tests on over 100 crystals, our DFT code's and VASP's mean charges of an element differed by 0.01 e in the median, and by about 0.3 e at most, in perchlorates, where our DFT code's match a calculation with all the electrons."}, "notes": ["Sites are numbered by element in the order of the structure's list, and are given only where an element's atoms differ by 0.05 e or more.", "A Bader charge is not an oxidation state: in a salt it's usually smaller, and in an alloy it also counts how the atoms share the space.", "Our own script averages the atoms' charges, and gives any maximum of the density on a bond between two like atoms of a non-metal or metalloid to those atoms.", "Electrons between the atoms, as in an electride, count as an atom's unless the density has a maximum there.", "The values leave out spin–orbit coupling."], "caution": "The crystal's structure or ground state is in some doubt; see the notes after the results.", "values": {"mean_charges_e": {"Sc": 1.44, "B": -2.53, "Bi": -1.77}, "charges_of_unlike_sites_e": {"Sc1": 1.5, "Sc2": 1.43, "Sc3": 1.37}, "mean_basin_volumes_Å3": {"Sc": 13.1, "B": 22.5, "Bi": 42.9}}, "structure": {"cell": {"a": 6.533, "b": 13.815, "c": 4.641}, "sites": [["Sc", "4e", 0.25, 0.25, 0], ["Sc", "4g", 0.2416, 0, 0], ["Sc", "4j", 0, 0.1296, 0.5], ["B", "4i", 0, 0.1268, 0], ["Bi", "4j", 0, 0.3631, 0.5]], "relaxed_in": "r²SCAN", "starting_structure": "a calculated one from the Alexandria database"}, "ground_state": {"method": "r²SCAN", "program": "our DFT code", "energy_above_hull_meV_per_atom": 78, "magnetic_order": "ferromagnetic", "kind_of_order_is_decided_in_this_method": false}, "notes_on_the_results": {"notes": ["The remaining notes are on the crystal's structure and ground state.", "The magnetic order is undecided, since a rougher run with opposed spins, which are slight within the atomic spheres, ended near or below parallel spins and wasn't followed up. DFT often gives a metal weak moments that the real one lacks, so this one's may not be real."]}, "run_times": {"this_property": ["Our DFT code, r²SCAN single point with Bader charges (10 atoms, 432 k-points, spin-polarised): 29 s on 16 vCPUs (AMD EPYC)."]}}